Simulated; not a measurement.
{"formula": "Ba3MgIr2O9", "space_group": "P-3m1", "property": "magnetic moments under pressure", "method": {"name": "r²SCAN, from cells of slightly less and more volume with the shape and atoms relaxed, at 0 K", "program": "dft", "known_error": "In our tests of r²SCAN on three strongly magnetic metals, the net moment's fall with pressure was within 12% of the measured one in two of them, but three times too small in YFe₂, and in 29 crystals whose d ln m/d ln V was 1 or more, another meta-GGA found no magnetic order in half, and typically differed by a factor of two in the rest."}, "notes": ["The values leave out spin–orbit coupling.", "The remaining notes are on the crystal's structure and ground state.", "Without a U, r²SCAN can turn an insulating oxide or halide with moments into a metal.", "The magnetic orders were compared without spin–orbit coupling, which is strong on Ir, and can change which is lowest.", "r²SCAN can give a metal moments that are too large, or that the real one lacks, and can choose the wrong order."], "caution": "The crystal's structure or ground state is in some doubt; see the notes after the results.", "structure": {"cell": {"a": 5.705, "c": 6.996}, "sites": [["Ba", "1a", 0, 0, 0], ["Ba", "2d", "1/3", "2/3", 0.3388], ["Mg", "1b", 0, 0, 0.5], ["Ir", "2d", "1/3", "2/3", 0.833], ["O", "3e", 0.5, 0, 0], ["O", "6i", 0.1726, 0.8274, 0.6748]], "relaxed_in": "r²SCAN", "starting_structure": "a calculated one from the Alexandria database"}, "values": {"log_moment_slope_with_log_volume": 0.18, "hydrostatic_bulk_modulus_GPa": 149}, "ground_state": {"method": "r²SCAN", "program": "dft", "energy_above_hull_meV_per_atom": 9, "magnetic_order": "antiferromagnetic"}, "notes_on_the_results": {"notes": ["With 2% less and more volume (steps of 0.02 in ln V), and the shape and atoms relaxed, in the same magnetic order, the pressure changes by +3.13 and −2.85 GPa, which is a bulk modulus of 149 GPa. Each 1% of volume changes a by 0.33% and c by 0.33%.", "The integral of the spin density's size, which is 0.27 μB per atom, changes by −0.37% when squeezed and by +0.34% when stretched, so d ln m/d ln V is 0.18.", "The remaining notes are on the crystal's structure and ground state.", "The Ir ions lie on a symmetry axis and, by a rough count from the net moment, may have their d level partly filled, and no run started from a Jahn–Teller distortion that alternates from ion to ion. So r²SCAN could have missed a gap that needs such a distortion, or an order of the orbitals or charges.", "Spin–orbit coupling takes the ground state's density of states at the Fermi level from 0.17 to 0.23 per eV per atom.", "By the formula's charges, its Ir has four 5d electrons, and in an octahedron spin–orbit coupling usually leaves such an ion with no moment (J = 0). So the real crystal may well have no moments on Ir, and no order of them. In our tests K₂OsBr₆ and Ba₂YIrO₆ kept their moments even with the coupling, though both are really non-magnetic (Warzanowski et al., doi:10.1103/PhysRevB.108.125120, 2023; and Hammerath et al., arXiv:1707.06027, 2017)."]}, "run_times": {"this_property": ["r²SCAN relaxation in a fixed cell, 5 runs (30 atoms, 243 k-points, spin-polarised): from 25 s (1 step) to 63 s (4 steps) on 16 vCPUs, summing to 3.7 min."]}}